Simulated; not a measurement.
{"formula": "SrAg(SeO3)2", "space_group": "C2/c", "property": "altermagnetism and spin splitting", "method": {"name": "r²SCAN", "program": "dft", "known_error": "Its classing of a given order agreed with a second analysis for all 137 antiferromagnets in our tests, so it is as sure as the calculated order and structure."}, "notes": ["In the calculated order, spins are opposed in half of the Ag–Ag pairs at 4.80 Å and in all at 5.35 Å. The real crystal's pattern can be another.", "The remaining notes are on the crystal's structure and ground state.", "r²SCAN can choose the wrong magnetic order, or give one to a crystal that really has none."], "caution": "The crystal's structure or ground state is in some doubt; see the notes after the results.", "structure": {"cell": {"a": 7.961, "b": 5.351, "c": 15.417, "beta": 90.88}, "sites": [["Ag", "4a", 0, 0, 0], ["Sr", "4e", 0, 0.0598, 0.25], ["Se", "8f", 0.1372, 0.4977, 0.1019], ["O", "8f", 0.0367, 0.2206, 0.614], ["O", "8f", 0.0336, 0.299, 0.4087], ["O", "8f", 0.1964, 0.4362, 0.204]], "relaxed_in": "r²SCAN", "starting_structure": "a calculated one from the Open Quantum Materials Database"}, "values": {"is_altermagnet": false, "largest_spin_moment_within_a_sphere_μB": 0.44, "best_other_order_less_best_altermagnet_meV_per_magnetic_atom": -13}, "ground_state": {"method": "r²SCAN", "program": "dft", "energy_above_hull_meV_per_atom": 58, "magnetic_order": "antiferromagnetic"}, "notes_on_the_results": {"notes": ["It isn't an altermagnet, since a translation takes one spin's atoms to the other's, which makes the two spins' bands the same at every k-point. Of the orders that were searched, the best altermagnet lies 13 meV per Ag higher. That compares the best order of each sort on the structure and k-points of the search's rougher runs, and so leaves out what each gains by relaxing.", "The remaining notes are on the crystal's structure and ground state.", "Without a U, the gap in r²SCAN of a compound with moments on an open d shell can be several times too narrow."]}}